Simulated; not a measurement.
{"formula": "Hf2MnGa3", "space_group": "P6_3/mmc", "property": "relaxed structure and formation energy", "method": {"name": "r²SCAN", "program": "dft", "known_error": "On magnetic metals in our tests, it missed measured formation enthalpies by 0.08 eV per atom and volumes by 2% on average. Its competing phases and elements may have used any of our builds. Put on one zero, their energies agreed within 0.13 meV per atom in nine of ten, but about one magnetic run in fifty ended in another state."}, "notes": ["A learned potential took the relaxation's first steps, and DFT finished it. No distortion of lower symmetry was looked for, except any that an order of spins or orbitals brings, so the crystal may be unstable against one.", "The values with spin–orbit coupling rest on a further run, with no atom moved and the spins started along c. All the others leave it out.", "The hull is built from a list of measured and predicted phases of these elements, in the same method. Most of those were relaxed by a learned potential and then loosely by DFT, which in a few left the potential's cell as it was.", "In our tests the cohesive energies of 22 transition metals missed by 0.4 eV per atom on average, and a compound carries its elements' errors in proportion.", "The states at the Fermi level are averaged over about 0.1 eV.", "The formation energy is relative to hcp Hf, antiferromagnetic δ-Mn (lower in r²SCAN than its usual form) and α-Ga.", "Our list of phases has no other structure of this formula, so none was compared.", "r²SCAN can give a metal moments that are too large, or that the real one lacks, and can choose the wrong order."], "caution": "Some of these results are doubtful; see the notes after them.", "values": {"formation_energy_eV_per_atom": -0.467, "energy_above_hull_meV_per_atom": 20, "cohesive_energy_eV_per_atom": 4.55, "band_gap_eV": 0.0, "states_at_fermi_level_per_eV_per_atom": 0.45, "unenhanced_sommerfeld_coefficient_mJ_per_K2_per_mol_of_atoms": 1.06, "density_g_per_cm3": 10.43, "volume_Å3_per_atom": 16.48, "magnetic_order": "antiferromagnetic", "kind_of_order_is_decided_in_this_method": true, "net_moment_μB_per_formula_unit": 0.0, "formation_energy_with_spin_orbit_eV_per_atom": -0.468, "band_gap_with_spin_orbit_eV": 0.0, "states_at_fermi_level_with_spin_orbit_per_eV_per_atom": 0.45, "dimensions_of_bonding": 3, "is_polar": false, "nearest_neighbours_Å": {"Ga–Ga": 2.56, "Mn–Ga": 2.59, "Hf–Ga": 2.98}, "neighbours": {"Hf": "9 Ga (3 at 2.98 and 6 at 3.06 Å), 3 Mn at 3.06 Å and 4 Hf at 3.18 Å", "Mn": "6 Ga at 2.59 Å and 6 Hf at 3.06 Å [icosahedron]", "Ga": "4 Ga (2 at 2.56 and 2 at 2.66 Å), 2 Mn at 2.59 Å and 6 Hf (2 at 2.98 and 4 at 3.06 Å) [icosahedron]"}, "lowest_mixture_of_other_formulas": [{"formula": "Hf3Mn2Ga6", "space_group": "Pmmn", "share_of_atoms": 0.524, "formation_energy_eV_per_atom": -0.46, "structure_is_from": "the Materials Project"}, {"formula": "HfGa", "space_group": "I4_1/amd", "share_of_atoms": 0.381, "formation_energy_eV_per_atom": -0.604, "structure_is_by_analogy": true}, {"formula": "Mn3Ga", "space_group": "I4/mmm", "share_of_atoms": 0.095, "formation_energy_eV_per_atom": -0.172, "structure_is_from": "the Materials Project"}], "energy_above_that_mixture_meV_per_atom": 20}, "structure": {"cell": {"a": 5.227, "c": 8.356}, "sites": [["Hf", "4f", "1/3", "2/3", 0.0595], ["Mn", "2a", 0, 0, 0], ["Ga", "6h", 0.8302, 0.6604, 0.25]], "relaxed_in": "r²SCAN", "before_relaxation": {"source": "a calculated one from the Alexandria database", "space_group": "P6_3/mmc", "cell": {"a": 5.18, "c": 8.319}, "sites": [["Hf", "4f", "1/3", "2/3", 0.052], ["Mn", "2a", 0, 0, 0], ["Ga", "6h", 0.8339, 0.6678, 0.25]]}}, "notes_on_the_results": {"notes": ["The HfGa in the mixture lies 29 meV per atom below a measured form, which is in space group Pbcm (COD 1522450).", "A non-collinear magnetic order, of which none was calculated, is likely to be lower.", "In its magnetic order, a distortion shifts atoms by up to 0.02 Å, which is averaged out in the structure that is given."]}, "run_times": {"relaxation_and_ground_state": ["The learned potential PET-OMat, first guess at the structure, which DFT may not use (12 atoms): 11 s on 4 vCPUs (AMD EPYC).", "r²SCAN single point, 6 runs (12 atoms, spin-polarised): from 16 s (75 k-points) to 28 s (288 k-points, light settings) on 4 vCPUs (AMD EPYC), summing to 2.1 min.", "r²SCAN single point, 7 runs (spin-polarised): from 11 s (12 atoms, 600 k-points) to 68 s (24 atoms, 144 k-points, light settings) on 16 vCPUs (AMD EPYC), summing to 3.8 min.", "r²SCAN relaxation, 2 runs (spin-polarised): 15 s (12 atoms, 245 k-points, 6 steps) and 32 s (24 atoms, 90 k-points, 5 steps) on 16 vCPUs (AMD EPYC).", "r²SCAN single point with band energies (24 atoms, 224 k-points, bands at 135 k-points, spin-polarised): 84 s on 16 vCPUs (AMD EPYC).", "r²SCAN single point with density of states (24 atoms, 54 k-points, 432-point k-mesh for the density of states, spin-polarised): 26 s on 16 vCPUs (AMD EPYC).", "r²SCAN+SOC single point with density of states (24 atoms, 54 k-points, 432-point k-mesh for the density of states): 3.1 min on 16 vCPUs (AMD EPYC).", "Together these used 2.7 vCPU-hours."]}}